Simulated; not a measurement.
{"formula": "ZrNb14W", "space_group": "Cmmm", "property": "orbital make-up of the electronic states", "method": {"name": "r²SCAN, with Löwdin's projections of the states", "program": "our DFT code", "known_error": "In our tests on 61 crystals, our DFT code and VASP agreed within 0.05 eV on a centre and 1 point on a share nine times in ten, but another choice of orbitals often changes a share by 10 to 60% of itself, and typically moves a centre by 0.1 eV, or by 0.3 for an early metal's d and 0.7 for a metal's p."}, "notes": ["Our DFT code projects the states on free atoms' orbitals, made orthogonal by Löwdin's method, and our own script averages over energy, so counts and shares are approximate.", "A shell's centre is the mean energy of the middle 80% of its filled states, over all its element's atoms, and its marks are the means around their 10% and 90% points. Its count includes its share of the bonds, so a formally empty shell has one too.", "Energies are from the Fermi level, and states are counted down to −17 eV. A shell may have gaps between its marks, so its centre is a mean and needn't be a level. Weight in a distant band can pull a mark far out, and the centre too.", "Densities of states are of both spins, and are converged to about 5%, except beside narrow peaks and in dips. Those at the Fermi level are averaged over about 0.1 eV, so beside a steep edge they take in its tail.", "The rest of the states lies in shells that aren't named, such as most elements' outer s, or in no orbital, as between the atoms. Most metals' empty p shells aren't projected on, so their neighbours' counts and shares take in part of that weight.", "These states are calculated without spin–orbit coupling, which would split W 5d."], "structure": {"cell": {"a": 6.629, "b": 9.37, "c": 9.32}, "sites": [["Zr", "2a", 0, 0, 0], ["Nb", "2c", 0.5, 0, 0.5], ["Nb", "2d", 0, 0, 0.5], ["Nb", "4e", 0.25, 0.25, 0], ["Nb", "4f", 0.25, 0.25, 0.5], ["Nb", "8n", 0, 0.2483, 0.249], ["Nb", "8o", 0.2579, 0, 0.2514], ["W", "2b", 0.5, 0, 0]], "relaxed_in": "r²SCAN", "starting_structure": "a calculated one from the Alexandria database"}, "values": {"filled_shells": {"Zr 4d": {"electrons_per_atom": 3.1, "centre_eV": -1.68, "lower_mark_eV": -3.4, "upper_mark_eV": -0.2}, "Nb 4d": {"electrons_per_atom": 4.2, "centre_eV": -1.66, "lower_mark_eV": -3.3, "upper_mark_eV": -0.3}, "W 5d": {"electrons_per_atom": 4.9, "centre_eV": -1.82, "lower_mark_eV": -3.3, "upper_mark_eV": -0.5}}, "states_at_the_fermi_level_per_eV_per_atom": 1.36, "mean_states_per_eV_per_atom_in_ranges_from_the_fermi_level": {"−1.5 to 0 eV": 1.48, "−0.3 to 0 eV": 1.67, "0 to 0.3 eV": 1.16, "0 to 1.5 eV": 0.65}, "shares_at_the_fermi_level_percent": {"Nb 4d": 76, "Zr 4d": 6, "W 5d": 3, "the rest": 14}, "states_at_the_fermi_level_per_eV_per_atom_of_its_element": {"Zr 4d": 1.37, "Nb 4d": 1.18, "W 5d": 0.71}}, "ground_state": {"method": "r²SCAN", "program": "our DFT code", "energy_above_hull_meV_per_atom": 41, "magnetic_order": "none"}, "notes_on_the_results": {"notes": ["Within 1.5 eV of the Fermi level the density of states, per eV and atom and averaged over about 0.1 eV, is highest (2.03) at the lower end of that range. Within 1.5 eV of the Fermi level it is lowest (0.38) at +1.00 eV."]}, "run_times": {"this_property": ["Our DFT code, r²SCAN single point with density of states (16 atoms, 196 k-points, 1,008-point k-mesh for the density of states): 26 s on 16 vCPUs (AMD EPYC)."]}}